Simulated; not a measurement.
{"formula": "Zr3VZn8", "space_group": "R3m", "property": "Bader charges", "method": {"name": "r²SCAN, with Bader's analysis of the density", "program": "our DFT code", "known_error": "In our tests on over 100 crystals, our DFT code's and VASP's mean charges of an element differed by 0.01 e in the median, and by about 0.3 e at most, in perchlorates, where our DFT code's match a calculation with all the electrons."}, "notes": ["Sites are numbered by element in the order of the structure's list, and are given only where an element's atoms differ by 0.05 e or more.", "A Bader charge is not an oxidation state: in a salt it's usually smaller, and in an alloy it also counts how the atoms share the space.", "Our own script averages the atoms' charges, and gives any maximum of the density on a bond between two like atoms of a non-metal or metalloid to those atoms.", "Electrons between the atoms, as in an electride, count as an atom's unless the density has a maximum there.", "The remaining notes are on the crystal's structure and ground state.", "r²SCAN can give a metal moments that are too large, or that the real one lacks, and can choose the wrong order."], "values": {"mean_charges_e": {"Zr": 1.21, "V": 0.61, "Zn": -0.53}, "charges_of_unlike_sites_e": {"Zr1": 1.28, "Zr2": 1.17, "Zr3": 1.17, "Zn1": -0.53, "Zn2": -0.62, "Zn3": -0.51, "Zn4": -0.51}, "mean_basin_volumes_Å3": {"Zr": 16.3, "V": 14.9, "Zn": 15.9}}, "structure": {"cell": {"a": 5.123, "c": 25.245}, "sites": [["Zr", "3a", 0, 0, 0], ["Zr", "3a", 0, 0, 0.1274], ["Zr", "3a", 0, 0, 0.5059], ["V", "3a", 0, 0, 0.6286], ["Zn", "3a", 0, 0, 0.3152], ["Zn", "3a", 0, 0, 0.8151], ["Zn", "9b", 0.1671, 0.8329, 0.3978], ["Zn", "9b", 0.1669, 0.8331, 0.8988]], "relaxed_in": "r²SCAN", "starting_structure": "a calculated one, made by putting other elements into a structure from the Materials Project or the Crystallography Open Database and relaxing it with the learned potential PET-OMat"}, "ground_state": {"method": "r²SCAN", "program": "our DFT code", "energy_above_hull_meV_per_atom": 3, "magnetic_order": "ferrimagnetic"}, "run_times": {"this_property": ["Our DFT code, r²SCAN single point with Bader charges (12 atoms, 500 k-points, spin-polarised): 35 s on 16 vCPUs (AMD EPYC)."]}}